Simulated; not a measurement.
{"formula": "MgZnRhO4", "space_group": "Imma", "property": "surface energy and work function", "of": {"face": "(0 1 1)", "terminations": ["half a plane of O, with Zn at 0.70 Å beneath it as cut", "half a plane of O, with O at 0.15 Å beneath it as cut"]}, "method": {"name": "r²SCAN on a slab", "program": "dft"}, "notes": ["The cut leaves half of one plane on each side, and a face that ends in a whole plane can have very different values.", "The cut breaks 8.2 Mg–O (2.05 to 2.08 Å), 8.2 Zn–O (1.93 to 2.01 Å) and 6.6 Rh–O (2.03 Å) bonds per nm², for the two new faces together.", "The slab's two sides differ, so its energy and stress are their means, and any pair of numbers is in the order of the terminations.", "The slab is bare and stoichiometric. A learned potential (PET-OMat) chose its cut and starting positions, from which r²SCAN relaxed it, with its middle held.", "The remaining notes are on the crystal's structure and ground state.", "Without a U, r²SCAN can turn an insulating oxide or halide with moments into a metal.", "r²SCAN can give a metal moments that are too large, or that the real one lacks, and can choose the wrong order."], "caution": "Some of these results are doubtful; see the notes after them.", "structure": {"cell": {"a": 5.886, "b": 6.082, "c": 8.403}, "sites": [["Mg", "4c", 0.25, 0.25, 0.25], ["Zn", "4e", 0, 0.25, 0.6413], ["Rh", "4a", 0, 0, 0], ["O", "8h", 0, 0.0172, 0.2339], ["O", "8i", 0.2278, 0.25, 0.0025]], "relaxed_in": "r²SCAN", "starting_structure": "a calculated one from the Alexandria database", "slab": {"atoms": 84, "thickness_A": 14.8, "surface_cell": {"a": 5.96, "b": 10.24, "gamma": 89.1}}}, "values": {"mean_surface_energy_J_per_m2": null, "work_function_eV": null}, "ground_state": {"method": "r²SCAN", "program": "dft", "energy_above_hull_meV_per_atom": 15, "magnetic_order": "antiferromagnetic", "kind_of_order_is_decided_in_this_method": false}, "notes_on_the_results": {"notes": ["The slab, or the cell that it's set against, may not have kept the crystal's state of spins and orbitals. So its figures are unreliable, and none is given as a value.", "The remaining notes are on the crystal's structure and ground state.", "The magnetic order is undecided, since the lowest states are too close to rank with confidence.", "The ground state leaves out spin–orbit coupling, which is strong on Rh, and can change or remove the moments, and with them the order and any gap."], "on_the_method": {"known_error": "None applies, since it gives no value."}}, "run_times": {"this_property": ["The learned potential PET-OMat, first guess at the structure, which DFT may not use (14 atoms): 10 s on 4 vCPUs (AMD EPYC).", "The learned potential PET-OMat, screening and relaxations of candidate slabs, 3 runs (at most 96 atoms): from 3.8 min (1 face) to 6.6 min (12 faces) on 16 vCPUs (AMD EPYC), summing to 15 min.", "r²SCAN relaxation in a fixed cell, 7 runs (spin-polarised, cell with vacuum): from 1.7 min (42 atoms, 49 k-points, 6 steps) to 11 min (84 atoms, 25 k-points, 9 steps) on 16 vCPUs, summing to 38 min.", "r²SCAN single point, 14 runs (spin-polarised): from 48 s (14 atoms, 1,400 k-points) to 9.5 min (84 atoms, 60 k-points, cell with vacuum) on 16 vCPUs, summing to 49 min.", "r²SCAN single point with band energies (84 atoms, 49 k-points, bands at 20 k-points, spin-polarised, cell with vacuum): 22 min on 16 vCPUs (Intel Xeon).", "Together these used 33 vCPU-hours.", "These runs were for 7 cuts of its faces together."]}}